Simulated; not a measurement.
{"material": "amorphous SiO₂/largely crystalline HfO₂ with an oxide layer of 75% Zr and 25% Ge", "family": "dipole layers between amorphous silica and largely crystalline hafnia", "design": {"dopant": "Zr", "codopant": "Ge", "share": 25}, "added_cations_1e14_per_cm2": {"Ge": 1.81, "Zr": 5.44}, "method": "Learned potentials made this structure. NEP89 quenched the two films, and PET-MAD relaxed them, and then, with every mass set to 25 u, melted the middle of the stack at 5000 K, held it at 3200 K for 4.5 ps, cooled it to 1400 K in 9 ps and then to 100 K, and relaxed it. r²SCAN at 500 eV (PAW, Γ point, dipole correction) then relaxed it for up to 12 steps, towards 0.12 eV/Å. Atoms tagged 0 stayed where the potentials put them, and those tagged 2 moved as one body. The undoped stacks' and crystalline oxides' values were calculated beforehand in the DFT code, with the same PAW files. A threshold shift is the vacuum step of a blank, which is the same stack with a layer of HfO₂, less this stack's.", "check_against_measurements": "This method missed its check: for six elements, differences between mean shifts were 0.32 V off, where 0.25 was allowed and predicting no change gives 0.44. That supports a large change's direction, and not its size. The other quantities are unchecked. No measured shift was compared for Ge. No measured shift was compared for Zr.", "limits": "There is no silicon channel, gate metal or fixed charge, and the layer was put at the interface by hand. The potentials have no explicit long-range electrostatics. PET-MAD's energies favour large dipoles more than r²SCAN's do, so it probably exaggerates differences between layers. The slab's free faces can set its gap. The melt's height is fixed by an assumed volume for each oxide, which the added thickness mostly repeats.", "note": "This is one small glass. Its step scatters from glass to glass by 0.6 to 1.2 V, depending on the layer, so only the mean of many is a prediction. A state's shares are as the DFT code divides it among the atoms, and another division would give other shares.", "zero_of_the_shifts": "The blank only adds HfO₂ to HfO₂, which should shift nothing, yet its vacuum step lies 0.26 ± 0.05 V from that of the stack with no layer, for an unknown cause. So the zero of these shifts is unsure by about that much, and those from the blank were mostly more negative than the measured ones. This layer's mean shift is negative from the blank and positive from the stack with no layer, so the calculation doesn't show which way it moves a threshold.", "threshold_shift_of_all_cells_V": {"mean": -0.097, "standard_error": 0.07, "cells": 127, "mean_from_the_stack_with_no_layer": 0.168}, "r2SCAN": {"vacuum_step_hafnia_less_silica_eV": -1.633, "slab_gap_eV": 4.1, "highest_filled_state_shares": {"Si": 0.02, "O": 0.96, "Hf": 0.0, "Zr": 0.02, "Ge": 0.0}, "lowest_empty_state_shares": {"Si": 0.0, "O": 0.41, "Hf": 0.56, "Zr": 0.01, "Ge": 0.01}, "threshold_shift_V": 0.26, "largest_force_left_eV_per_angstrom": 0.097, "dopants": {"Ge": {"effective_coordination_number": 4.7, "oxygen_bond_angstrom": 1.817, "share_of_its_oxygens_on_Si": 0.0, "share_of_its_oxygens_on_Hf": 0.78}, "Zr": {"effective_coordination_number": 5.36, "oxygen_bond_angstrom": 2.093, "share_of_its_oxygens_on_Si": 0.5, "share_of_its_oxygens_on_Hf": 0.42}}, "Si_O_Si_bridges": 42, "oxygens_on_one_Si": 12, "O_O_bonds": 0}, "structure_from_the_learned_potentials": {"cell_angstrom": [10.5, 10.5, 29.0], "elements": "Si Si Si O Si O Si O O O O Si Si Si Si O O Si O Si Si O O Si O Si O O Si O O Si O Si O Si Si O Si Si Si O O O O O O O O Si O O O O Si O O O O O O O O O O O O O O O O O O Hf Hf O O O O O O O O O Hf O O O O O O O O Hf O O O Hf O Hf O O Hf O Hf Hf Hf O O O Hf O O Hf Hf O O Hf O O Hf Hf O O O Hf Hf O O Hf Hf O Hf O O O O Hf Hf O O Hf O O O O O O Zr O O O O O O Zr Zr O O O Ge Zr Zr Zr O Ge O O", "tags": "101111000111011101011101101001101000010001110000010101001001000001010111211112112111222122212111221211221122222222112222112121111211212112121221111111111111111111111111", "positions_angstrom": [[2.694, 7.295, 11.273], [4.583, 10.281, 6.247], [5.449, 6.216, 11.196], [1.168, 2.277, 12.721], [0.484, 7.564, 13.579], [8.445, 3.764, 10.16], [7.96, 3.932, 8.633], [3.571, 0.845, 5.49], [2.392, 4.998, 7.752], [2.26, 4.602, 13.046], [5.906, 6.931, 9.816], [9.546, 4.649, 10.978], [2.43, 1.911, 6.006], [5.645, 2.758, 13.181], [4.531, 3.223, 10.52], [2.965, 0.727, 9.953], [4.439, 0.126, 7.85], [1.708, 3.558, 11.903], [9.932, 1.533, 7.506], [3.173, 4.369, 14.381], [9.725, 10.184, 10.927], [4.28, 3.253, 13.921], [4.771, 2.489, 9.028], [2.396, 10.298, 11.129], [5.119, 4.724, 10.71], [3.667, 1.329, 8.652], [2.994, 6.347, 9.969], [2.744, 3.464, 5.578], [8.448, 7.494, 6.804], [6.043, 9.136, 13.823], [5.915, 1.214, 13.704], [3.612, 7.319, 6.534], [1.425, 7.116, 12.24], [7.721, 10.218, 6.066], [0.664, 5.128, 5.886], [2.115, 6.365, 8.583], [6.062, 6.389, 8.273], [4.45, 0.961, 15.98], [2.249, 4.91, 6.127], [8.604, 1.15, 8.359], [9.87, 1.815, 5.902], [2.961, 3.257, 10.894], [9.837, 8.661, 10.425], [9.104, 6.161, 10.454], [9.361, 3.34, 5.564], [0.924, 1.578, 5.437], [7.606, 2.42, 8.174], [9.434, 7.773, 8.082], [8.337, 8.736, 5.764], [9.837, 7.308, 9.57], [4.711, 6.505, 7.413], [5.369, 2.396, 11.614], [7.852, 10.403, 7.678], [3.236, 0.001, 12.486], [9.651, 4.77, 6.308], [9.295, 4.494, 7.881], [0.7, 6.555, 9.251], [6.132, 10.405, 5.721], [3.072, 6.178, 5.478], [2.4, 3.7, 15.641], [4.128, 8.732, 5.948], [7.008, 7.414, 7.498], [8.808, 6.131, 5.974], [6.715, 4.896, 8.262], [2.352, 7.602, 7.544], [7.372, 1.263, 16.045], [8.712, 0.802, 5.322], [2.625, 8.776, 10.642], [2.51, 1.845, 7.634], [9.106, 0.7, 9.824], [6.469, 6.351, 12.48], [0.613, 4.215, 10.862], [8.574, 1.717, 23.604], [3.243, 7.056, 19.437], [0.367, 4.908, 18.265], [9.244, 4.405, 12.512], [4.231, 1.667, 20.091], [8.544, 3.468, 21.65], [2.025, 0.568, 18.268], [9.785, 8.857, 19.993], [0.89, 8.703, 23.678], [0.436, 1.7, 15.928], [9.178, 5.865, 17.585], [1.706, 3.475, 18.716], [4.699, 5.205, 22.134], [8.578, 8.709, 23.614], [8.542, 10.456, 21.658], [9.265, 0.142, 17.765], [5.819, 3.458, 21.838], [3.329, 1.71, 23.616], [8.547, 6.967, 21.648], [7.2, 8.828, 19.479], [0.574, 6.962, 21.848], [3.479, 3.432, 19.448], [1.535, 8.818, 16.755], [8.586, 4.32, 15.489], [3.33, 8.7, 23.604], [7.288, 6.958, 23.23], [2.03, 8.743, 19.565], [9.954, 5.213, 22.135], [2.373, 0.641, 14.844], [1.959, 6.258, 17.962], [7.283, 3.463, 23.23], [3.295, 6.939, 21.656], [8.468, 6.997, 19.337], [2.61, 7.311, 16.133], [9.954, 8.708, 22.147], [3.289, 10.462, 21.659], [3.29, 3.45, 21.65], [3.328, 5.196, 23.61], [9.955, 1.711, 22.142], [0.888, 1.711, 23.672], [0.885, 5.211, 23.668], [7.286, 10.46, 23.238], [8.361, 0.025, 19.659], [10.168, 5.473, 19.966], [0.567, 3.461, 21.852], [2.039, 10.456, 23.247], [6.139, 8.706, 23.662], [0.568, 10.458, 21.864], [9.029, 2.411, 16.051], [8.176, 3.202, 19.431], [6.133, 5.209, 23.659], [4.165, 2.738, 17.7], [8.575, 5.217, 23.601], [7.383, 5.297, 17.007], [0.598, 9.444, 18.293], [0.598, 9.196, 13.669], [9.42, 8.184, 17.649], [2.038, 6.953, 23.241], [5.838, 1.54, 17.367], [4.572, 8.563, 20.023], [4.698, 1.71, 22.14], [9.52, 1.676, 20.093], [6.136, 1.716, 23.663], [7.619, 5.103, 19.514], [3.838, 8.455, 14.913], [4.706, 8.704, 22.137], [3.452, 10.354, 19.538], [5.814, 10.46, 21.854], [6.728, 6.302, 15.265], [2.038, 3.457, 23.239], [5.82, 6.955, 21.839], [4.181, 5.262, 19.882], [0.777, 0.098, 11.32], [6.728, 6.918, 18.087], [3.854, 5.805, 14.86], [1.246, 6.858, 14.844], [2.495, 1.846, 16.48], [6.704, 9.241, 16.828], [9.485, 6.93, 13.558], [4.188, 7.013, 12.02], [4.237, 7.651, 17.729], [9.156, 1.568, 14.157], [5.039, 10.286, 18.316], [4.251, 10.396, 14.231], [7.698, 0.11, 13.878], [6.866, 3.434, 17.559], [9.547, 3.289, 17.935], [7.028, 1.48, 19.189], [8.448, 9.316, 16.749], [0.583, 0.738, 13.883], [5.356, 7.239, 14.108], [8.124, 5.374, 13.741], [6.787, 3.797, 13.483], [5.807, 8.544, 18.262], [8.79, 9.469, 15.09], [8.766, 10.29, 12.222]]}, "structure_after_r2SCAN": {"cell_angstrom": [10.5, 10.5, 29.0], "elements": "Si Si Si O Si O Si O O O O Si Si Si Si O O Si O Si Si O O Si O Si O O Si O O Si O Si O Si Si O Si Si Si O O O O O O O O Si O O O O Si O O O O O O O O O O O O O O O O O O Hf Hf O O O O O O O O O Hf O O O O O O O O Hf O O O Hf O Hf O O Hf O Hf Hf Hf O O O Hf O O Hf Hf O O Hf O O Hf Hf O O O Hf Hf O O Hf Hf O Hf O O O O Hf Hf O O Hf O O O O O O Zr O O O O O O Zr Zr O O O Ge Zr Zr Zr O Ge O O", "tags": "101111000111011101011101101001101000010001110000010101001001000001010111211112112111222122212111221211221122222222112222112121111211212112121221111111111111111111111111", "positions_angstrom": [[2.698, 7.305, 11.251], [4.583, 10.281, 6.247], [5.451, 6.236, 11.176], [1.2, 2.299, 12.674], [0.486, 7.572, 13.532], [8.435, 3.77, 10.16], [7.96, 3.932, 8.633], [3.571, 0.845, 5.49], [2.392, 4.998, 7.752], [2.268, 4.643, 12.976], [5.912, 6.955, 9.805], [9.553, 4.647, 10.958], [2.43, 1.911, 6.006], [5.643, 2.778, 13.14], [4.533, 3.244, 10.494], [2.949, 0.736, 9.942], [4.439, 0.126, 7.85], [1.716, 3.581, 11.85], [9.932, 1.533, 7.506], [3.174, 4.416, 14.313], [9.724, 10.182, 10.908], [4.285, 3.3, 13.872], [4.771, 2.489, 9.028], [2.386, 10.299, 11.106], [5.121, 4.744, 10.697], [3.667, 1.329, 8.652], [3.0, 6.35, 9.959], [2.744, 3.464, 5.578], [8.448, 7.494, 6.804], [6.061, 9.161, 13.782], [5.887, 1.232, 13.657], [3.612, 7.319, 6.534], [1.425, 7.115, 12.203], [7.721, 10.218, 6.066], [0.664, 5.128, 5.886], [2.115, 6.365, 8.583], [6.062, 6.389, 8.273], [4.448, 0.991, 15.93], [2.249, 4.91, 6.127], [8.604, 1.15, 8.359], [9.87, 1.815, 5.902], [2.965, 3.28, 10.847], [9.855, 8.663, 10.412], [9.108, 6.163, 10.453], [9.361, 3.34, 5.564], [0.924, 1.578, 5.437], [7.606, 2.42, 8.174], [9.434, 7.773, 8.082], [8.337, 8.736, 5.764], [9.841, 7.306, 9.565], [4.711, 6.505, 7.413], [5.373, 2.412, 11.577], [7.852, 10.403, 7.678], [3.222, 0.006, 12.458], [9.651, 4.77, 6.308], [9.295, 4.494, 7.881], [0.701, 6.552, 9.246], [6.132, 10.405, 5.721], [3.072, 6.178, 5.478], [2.382, 3.771, 15.571], [4.128, 8.732, 5.948], [7.008, 7.414, 7.498], [8.808, 6.131, 5.974], [6.715, 4.896, 8.262], [2.352, 7.602, 7.544], [7.377, 1.278, 15.922], [8.712, 0.802, 5.322], [2.613, 8.78, 10.612], [2.51, 1.845, 7.634], [9.113, 0.708, 9.818], [6.483, 6.362, 12.447], [0.614, 4.215, 10.807], [8.603, 1.752, 23.483], [3.279, 7.085, 19.326], [0.404, 4.934, 18.13], [9.285, 4.382, 12.498], [4.265, 1.705, 19.963], [8.573, 3.503, 21.528], [2.058, 0.615, 18.174], [9.828, 8.901, 19.887], [0.918, 8.738, 23.556], [0.456, 1.726, 15.862], [9.234, 5.915, 17.463], [1.753, 3.489, 18.562], [4.727, 5.24, 22.013], [8.606, 8.745, 23.492], [8.57, 10.492, 21.536], [9.274, 0.192, 17.628], [5.847, 3.494, 21.716], [3.357, 1.745, 23.495], [8.576, 7.002, 21.527], [7.234, 8.865, 19.376], [0.603, 6.997, 21.727], [3.512, 3.473, 19.325], [1.578, 8.856, 16.653], [8.626, 4.336, 15.411], [3.359, 8.736, 23.483], [7.317, 6.994, 23.109], [2.074, 8.778, 19.439], [9.983, 5.249, 22.014], [2.38, 0.676, 14.798], [2.003, 6.288, 17.863], [7.312, 3.498, 23.109], [3.324, 6.974, 21.535], [8.522, 7.045, 19.216], [2.628, 7.325, 16.045], [9.983, 8.744, 22.026], [3.318, 10.497, 21.538], [3.318, 3.485, 21.529], [3.357, 5.232, 23.489], [9.984, 1.746, 22.021], [0.916, 1.746, 23.551], [0.914, 5.246, 23.547], [7.314, 10.496, 23.117], [8.399, 0.048, 19.538], [10.25, 5.503, 19.841], [0.595, 3.496, 21.73], [2.068, 10.492, 23.126], [6.168, 8.742, 23.54], [0.596, 10.493, 21.743], [9.056, 2.416, 15.952], [8.218, 3.214, 19.316], [6.162, 5.245, 23.538], [4.223, 2.818, 17.591], [8.604, 5.253, 23.48], [7.437, 5.311, 16.932], [0.652, 9.498, 18.18], [0.62, 9.194, 13.622], [9.47, 8.232, 17.559], [2.066, 6.988, 23.12], [5.863, 1.581, 17.268], [4.609, 8.589, 19.909], [4.726, 1.746, 22.018], [9.558, 1.701, 19.971], [6.164, 1.751, 23.542], [7.692, 5.125, 19.366], [3.855, 8.479, 14.853], [4.735, 8.74, 22.016], [3.492, 10.389, 19.421], [5.842, 10.495, 21.732], [6.756, 6.315, 15.21], [2.067, 3.492, 23.117], [5.849, 6.99, 21.718], [4.217, 5.295, 19.776], [0.769, 0.111, 11.317], [6.78, 6.948, 18.005], [3.871, 5.841, 14.789], [1.239, 6.854, 14.796], [2.504, 1.917, 16.408], [6.74, 9.245, 16.719], [9.488, 6.944, 13.494], [4.198, 7.04, 11.995], [4.284, 7.672, 17.624], [9.188, 1.58, 14.075], [5.077, 10.309, 18.211], [4.241, 10.419, 14.194], [7.687, 0.143, 13.825], [6.92, 3.436, 17.453], [9.575, 3.329, 17.827], [7.059, 1.491, 19.08], [8.482, 9.334, 16.641], [0.61, 0.745, 13.806], [5.39, 7.276, 14.066], [8.145, 5.385, 13.68], [6.806, 3.794, 13.438], [5.847, 8.569, 18.159], [8.824, 9.492, 14.985], [8.75, 10.278, 12.184]]}, "run_times": ["melt and quench of 2 cells with the learned potential PET-MAD, 64 runs (168 atoms): 2,061 to 4,903 s each on 4 vCPUs (AMD EPYC, Intel Xeon).", "r²SCAN relaxation, 128 runs (168 atoms): 101 to 600 s each on 16 vCPUs (AMD EPYC, Intel Xeon).", "HSE06 single point, 4 runs (168 atoms): 434 to 776 s each on 16 vCPUs (AMD EPYC, Intel Xeon)."]}